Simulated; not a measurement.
{"molecule": "MoCl4(OiPr)", "what": "The cross section and rate for the ionisation of tetrachloro(isopropoxo)molybdenum by electrons, with its polarisability, in the gas", "formula": "C3H7Cl4MoO", "ligands": {"OiPr": "isopropoxo"}, "about": "Each species is calculated as one molecule in vacuum, in its lowest form found. Molecules are chosen to fill series, and some have never been made.", "series": ["The ions of MCl4(OiPr), in the gas", "The ions of MoCl4X, in the gas"], "method": {"structure": "The lowest form found of the neutral, a doublet, from starts that the learned potential OrbMol-v2 proposed. It was relaxed in ωB97X-D3(BJ), in PySCF.", "cross_section": "The binary-encounter-Bethe (BEB) model of Kim and Rudd (Phys. Rev. A 50, 3954), a formula with no fitted constant, on the binding and kinetic energies of Hartree–Fock orbitals from PySCF 2.15.1. Those are in def2-TZVP. The level with the largest share (42%) of the orbital that ωB97X-D3(BJ)'s ion lacks is moved to ωB97M-V's vertical ionisation energy, as is any that lies above that, and the others keep Hartree–Fock's energies, which are often too deep. The rates depend strongly on those levels, so they're rougher than the peak. It's the total over all the ions that a collision gives, but leaves out excitation followed by autoionisation. Orbitals of like energies are listed together. Atoms beyond Ne have that basis uncontracted, and SBKJC core potentials, after Huo and Kim (Chem. Phys. Lett. 319, 576). Ionisation from those cores is left out.", "on_G₀W₀'s_levels": "The same sum, on ωB97X-D3(BJ)'s orbitals in that basis, with their binding energies from PySCF's G₀W₀ (density-fitted, by analytic continuation), and with no level moved. Each estimates a band of the photoelectron spectrum, without spin–orbit coupling, though beyond about 20 eV a real band often breaks up into satellites. Levels that DFT puts deeper than 40 eV only keep DFT's energies, and are marked so. A level's make-up is Löwdin's, in the free atoms' orbitals. Each spin has levels of its own, which only roughly stand for the ion's multiplets.", "dipole_and_polarisability": "ωB97M-V without its VV10 term, in PySCF, with all electrons in x2c-TZVPPall and diffuse functions. The polarisability is the electronic part alone, from the dipole in small static fields."}, "checks_against_measurements": ["On 1 measured peak cross section of a transition metal's compound, BEB on Hartree–Fock's levels is off by 0.30 Å² (2.0%), but that is too few to judge. BEB on G₀W₀'s levels is off by 9.7%.", "The rates, and the cross sections away from the peak, aren't checked.", "On 23 measured first photoelectron bands of transition metals' compounds (mostly closed shells), G₀W₀ is off by a mean of 0.25 eV (2.6%) and at most 0.7 eV, which passes the limit of 5% that was set beforehand. Their deeper levels aren't checked.", "On 16 measured polarisabilities (of hydrides, halides, three metallocenes and OsO4), ωB97M-V is off by a mean of 0.31 Å³ (3.6%), which passes the limit of 6% that was set beforehand, as do its trends. It had no case like this one, so this counts as unchecked."], "doubts": ["Some of these results are doubtful; see the notes after them."], "vertical_ionisation_energy_eV": {"ωB97M-V": 9.02, "PBE0-D3(BJ)": 8.67, "r²SCAN-D4": 8.28, "B2GP-PLYP-D3(BJ)": 8.31}, "Hartree–Fock_orbitals_[binding_eV,kinetic_eV,electrons]": [[11.4, 26.1, 1], [11.5, 32.6, 1], [11.9, 25.9, 3], [12.0, 35.2, 1, "moved to the ionisation energy"], [12.1, 24.7, 2], [12.4, 27.6, 3], [13.0, 27.1, 2], [13.6, 26.0, 2], [13.9, 34.7, 2], [14.2, 29.3, 3], [14.4, 28.1, 1], [14.6, 22.0, 1], [14.8, 30.8, 2], [15.2, 25.8, 2], [15.5, 30.0, 4], [15.9, 31.9, 4], [16.7, 39.3, 2], [17.2, 41.4, 1], [18.5, 41.6, 4], [20.0, 41.2, 2], [23.3, 42.9, 2], [26.7, 35.4, 2], [29.0, 16.1, 4], [29.7, 40.2, 2], [29.8, 16.2, 4], [38.2, 73.3, 2], [54.2, 50.8, 2], [56.7, 50.5, 4], [87.5, 33.3, 2], [307.1, 435.9, 6], [562.2, 794.4, 2]], "BEB_cross_section_Å²": {"10 eV": 0.0786, "12 eV": 0.308, "15 eV": 2.3, "20 eV": 7.78, "30 eV": 15.8, "50 eV": 22.7, "70 eV": 24.3, "100 eV": 23.9, "200 eV": 19.1, "500 eV": 11.2, "1000 eV": 6.81}, "its_peak": {"eV": 76, "Å²": 24.4}, "BEB_rate_coefficient_for_Maxwellian_electrons_m³_per_s": {"kT = 2 eV": {"value": 3.6e-16, "with_the_methods'_highest_and_lowest_ionisation_energies": [3.6e-16, 4.3e-16]}, "kT = 3 eV": {"value": 3.5e-15, "with_the_methods'_highest_and_lowest_ionisation_energies": [3.5e-15, 3.8e-15]}, "kT = 5 eV": {"value": 2.7e-14, "with_the_methods'_highest_and_lowest_ionisation_energies": [2.7e-14, 2.8e-14]}, "kT = 10 eV": {"value": 1.6e-13, "with_the_methods'_highest_and_lowest_ionisation_energies": [1.6e-13, 1.6e-13]}}, "on_G₀W₀'s_levels": {"G₀W₀_levels_[binding_eV,kinetic_eV,electrons,make-up]": [[9.1, 47.9, 1, "53% Cl 3p, 45% Mo 4d"], [10.4, 26.4, 1, "99% Cl 3p"], [10.7, 26.9, 2, "98% Cl 3p"], [11.0, 25.7, 4, "96% Cl 3p"], [11.2, 26.1, 1, "96% Cl 3p"], [11.3, 30.6, 2, "86% Cl 3p"], [11.8, 29.3, 2, "84% Cl 3p"], [12.4, 28.4, 2, "74% Cl 3p"], [12.6, 35.1, 2, "50% Cl 3p"], [12.8, 29.1, 2, "68% Cl 3p"], [13.2, 30.0, 1, "35% C 2p, 32% Cl 3p"], [13.3, 24.6, 1, "66% Cl 3p, 20% Mo 4d"], [13.3, 29.2, 1, "37% Cl 3p, 32% C 2p"], [13.7, 31.2, 2, "41% C 2p, 26% Cl 3p"], [13.8, 26.7, 2, "68% Cl 3p"], [13.9, 31.9, 2, "55% Cl 3p, 29% Mo 4d"], [14.3, 31.8, 1, "27% Mo 4d, 27% Cl 3p"], [14.4, 30.6, 3, "33% C 2p, 25% Cl 3p"], [14.7, 33.3, 3, "43% C 2p, 25% H 1s"], [15.0, 39.9, 2, "32% O 2p, 28% C 2p"], [16.3, 43.0, 2, "40% O 2p, 32% C 2p"], [16.8, 37.2, 2, "51% C 2p"], [18.0, 40.4, 2, "41% C 2p, 30% O 2p"], [20.7, 45.0, 2, "25% C 2s, 23% O 2p"], [23.6, 36.3, 2, "48% C 2s, 31% H 1s"], [24.2, 16.2, 4, "92% Cl 3s"], [24.9, 16.8, 4, "85% Cl 3s"], [25.7, 41.3, 2, "47% C 2s"], [32.0, 73.2, 2, "65% O 2s"], [48.3, 50.4, 2, "98% Mo 4p", "DFT's"], [49.6, 50.3, 4, "97% Mo 4p", "DFT's"], [76.4, 33.4, 2, "97% Mo 4s", "DFT's"], [281.1, 435.5, 6, "99% C 1s", "DFT's"], [525.7, 793.8, 2, "100% O 1s", "DFT's"]], "BEB_cross_section_Å²": {"10 eV": 0.0585, "12 eV": 0.826, "15 eV": 4.11, "20 eV": 10.9, "30 eV": 20.1, "50 eV": 27.4, "70 eV": 28.8, "100 eV": 27.9, "200 eV": 21.9, "500 eV": 12.7, "1000 eV": 7.69}, "its_peak": {"eV": 72, "Å²": 28.8}, "BEB_rate_coefficient_for_Maxwellian_electrons_m³_per_s": {"kT = 2 eV": 6.1e-16, "kT = 3 eV": 5.5e-15, "kT = 5 eV": 3.8e-14, "kT = 10 eV": 2e-13}, "agreement": "Its first level, at 9.08 eV, is 1% above ωB97M-V's vertical ionisation energy. Its peak is 18% above that on Hartree–Fock's levels, and its rate at kT = 3 eV is 55% above theirs."}, "in_ωB97M-V": {"dipole_moment_D": 5.4, "mean_polarisability_Å³": 22.2}, "atoms_in_ωB97X-D3(BJ)_Å": "Mo 0.000 0.000 0.000; Cl -1.342 -1.840 0.288; Cl -1.818 1.103 -0.737; Cl 0.617 -0.194 2.153; Cl 1.104 2.033 -0.057; C 2.764 -1.519 -2.691; C 1.915 -0.316 -2.332; C 0.991 0.166 -3.432; O 1.099 -0.694 -1.178; H 3.367 -1.845 -1.831; H 2.132 -2.356 -3.024; H 3.446 -1.247 -3.511; H 2.532 0.514 -1.950; H 0.308 -0.638 -3.746; H 1.591 0.476 -4.301; H 0.400 1.031 -3.095", "notes_on_the_results": {"doubts": ["ωB97M-V lies 0.34 eV outside the other functionals' range for the vertical ionisation energy, so the main value is unsure. In smaller compounds of transition metals where it did so, CCSD(T) usually lay towards the others."]}, "run_times": ["ωB97X-D3(BJ) relaxations of a neutral species, with its vibrations, and its single points in four functionals and with spin–orbit coupling, and its ions at that structure, its Hartree–Fock orbitals and its dipole in small fields, in PySCF (16 atoms): 3,200 s on 8 vCPUs (Intel Xeon).", "ωB97X-D3(BJ) single points of a neutral and its cation, with the neutral's Hartree–Fock orbitals and G0W0 levels, in PySCF (16 atoms): 539 s on 8 vCPUs (Intel Xeon)."]}